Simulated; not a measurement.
{"formula": "Li2VOF4", "space_group": "Cc", "property": "relaxed structure and formation energy", "method": {"name": "r²SCAN+U (U = 1 eV on V)", "program": "dft", "known_error": "On oxides and halides with a U in our tests, it missed measured formation enthalpies by 0.03 eV per atom and volumes by 1% on average. Its competing phases and elements may have used any of our builds. Put on one zero, their energies agreed within 0.13 meV per atom in nine of ten, but about one magnetic run in fifty ended in another state."}, "notes": ["A learned potential took the relaxation's first steps, and DFT finished it. No distortion of lower symmetry was looked for, except any that an order of spins or orbitals brings, so the crystal may be unstable against one.", "The hull is built from a list of measured and predicted phases of these elements, in the same method. Most of those were relaxed by a learned potential and then loosely by DFT, which in a few left the potential's cell as it was.", "The energies of the metals with a U, and of O₂, F₂ and Cl₂, each have a shift that is fitted to measured formation enthalpies.", "In our tests on fluorides of Cr and Co, the method favoured the metal's higher valence by about 0.2 eV per metal atom, which bears on the energy above the hull.", "A label such as Li1 counts that element's sites, in the structure's order.", "The formation energy is relative to bcc Li, V's fitted energy, O₂'s fitted energy and F₂'s fitted energy.", "The relaxed crystal is itself among the listed phases, one from the Materials Project.", "In our tests on five chlorides and bromides, the gap in r²SCAN with a U was up to 1.5 eV too narrow. We have tested no fluoride, whose gap may be several eV too narrow.", "r²SCAN+U can choose the wrong magnetic order, or give one to a crystal that really has none.", "A U can give moments to a compound with one d electron that really has none, as it does the metal SrVO₃, and VO₂, whose ions really pair."], "caution": "Some of these results are doubtful; see the notes after them.", "structure": {"cell": {"a": 10.009, "b": 5.011, "c": 7.041, "beta": 111.79}, "sites": [["Li", "4a", 0, -0.0053, 0], ["Li", "4a", 0.2246, 0.4817, 0.0322], ["V", "4a", 0.3662, 0.0226, 0.7324], ["O", "4a", 0.3674, 0.1579, 0.5201], ["F", "4a", 0.0472, 0.3474, 0.415], ["F", "4a", 0.1834, 0.1488, 0.1266], ["F", "4a", 0.2819, 0.3241, 0.814], ["F", "4a", 0.4483, 0.3198, 0.2218]], "relaxed_in": "r²SCAN+U (U = 1 eV on V)", "before_relaxation": {"source": "a calculated one from the Materials Project", "space_group": "Cc", "cell": {"a": 10.391, "b": 5.095, "c": 7.06, "beta": 111.16}, "sites": [["Li", "4a", 0, 0.0002, 0], ["Li", "4a", 0.2147, 0.4917, 0.0119], ["V", "4a", 0.3596, 0.0159, 0.7304], ["O", "4a", 0.3607, 0.1485, 0.508], ["F", "4a", 0.0371, 0.3432, 0.4019], ["F", "4a", 0.1813, 0.1553, 0.118], ["F", "4a", 0.2728, 0.3227, 0.7983], ["F", "4a", 0.4446, 0.3208, 0.2165]]}}, "values": {"formation_energy_eV_per_atom": -3.032, "energy_above_hull_meV_per_atom": 7, "band_gap_eV": 1.91, "gap_is_direct": false, "least_direct_gap_eV": 1.93, "density_g_per_cm3": 3.18, "volume_Å3_per_atom": 10.25, "magnetic_order": "ferromagnetic", "kind_of_order_is_decided_in_this_method": false, "net_moment_μB_per_formula_unit": 1.0, "dimensions_of_bonding": 3, "is_polar": true, "nearest_neighbours_Å": {"V–O": 1.64, "Li–F": 1.87, "V–F": 1.9}, "neighbours": {"Li1 and Li2": "5 F at 1.87 to 2.29 Å and 1 O at 2.23 to 2.32 Å [LiF₅O octahedron, uneven bonds, angles 74 to 110°]", "V": "2 O at 1.64 and 2.22 Å and 4 F (1 at 1.90, 1 at 1.91 and 2 at 1.92 Å) [VO₂F₄ octahedron, uneven bonds, angles 79 to 101°]", "O": "2 V at 1.64 and 2.22 Å and 2 Li at 2.23 and 2.32 Å", "F1 and F2": "2 Li at 1.87 to 1.93 Å and 1 V at 1.90 to 1.91 Å", "F3 and F4": "1 V at 1.92 Å and 3 Li at 1.99 to 2.29 Å"}, "shortest_distances_of_other_pairs_Å": {"Li–Li": 2.85, "Li–V": 2.95, "V–V": 3.53}, "lowest_mixture_of_other_formulas": [{"formula": "LiVOF3", "space_group": "Pc", "share_of_atoms": 0.75, "formation_energy_eV_per_atom": -2.991, "structure_is_from": "Alexandria"}, {"formula": "LiF", "space_group": "Fm-3m", "share_of_atoms": 0.25, "formation_energy_eV_per_atom": -3.182, "structure_is_from": "the Materials Project"}], "energy_above_that_mixture_meV_per_atom": 7}, "notes_on_the_results": {"notes": ["The lowest orders that were compared lie within 1 meV per magnetic atom of each other, so in this method the crystal would order only below about 10 K, if at all, unless other pairs of spins couple more strongly.", "Through its 1 O and 5 F, each Li shares a face with 1 Li, edges with 1 Li and 2 V, and corners with 4 Li (Li–F–Li 119 to 125°) and 3 V. Through its 2 O and 4 F, V shares edges with 4 Li, and corners with 6 Li and 2 V (V–O–V 132°).", "Another structure of this formula, one from the Materials Project in space group P2_1, lies 12 meV per atom above the crystal.", "The magnetic order is undecided, since the lowest states are too close to rank with confidence.", "Occupations of the d shells' natural orbitals, out of 1 for each spin, with U = 1 eV on V: V, majority 0.99, 0.36, 0.27, 0.24, 0.22 and minority 0.31, 0.21 × 2, 0.19, 0.09.", "The electrons with a U may settle in several states, and this is the lowest that a search found in this cell.", "The band gap is indirect, from the zone-boundary point k = (1, 0, 0) to the zone-boundary point k = (0.5, 0.5, 0). Both edges of the gap belong to the majority spin. The least direct gap within one spin lies at the zone-boundary point k = (1, 0, 0). Here k is in the reciprocal axes of the conventional cell."]}, "run_times": {"relaxation_and_ground_state": ["The learned potential PET-OMat, first guess at the structure, which DFT may not use (16 atoms): 9 s on 4 vCPUs (Intel Xeon).", "r²SCAN+U single point, 10 runs (16 atoms): from 11 s (30 k-points, spin-polarised, light settings) to 38 s (72 k-points, spin-polarised, light settings) on 4 vCPUs (Intel Xeon), summing to 4.2 min.", "r²SCAN+U single point, 13 runs (spin-polarised): from 10 s (32 atoms, 36 k-points, light settings) to 66 s (32 atoms, 120 k-points) on 16 vCPUs, summing to 4.8 min.", "r²SCAN+U search for the lowest filling of the orbitals, 2 runs (16 atoms, spin-polarised, light settings): 12 s (16 k-points) and 16 s (15 k-points) on 4 vCPUs (Intel Xeon).", "r²SCAN+U relaxation (16 atoms, 60 k-points, spin-polarised, 7 steps): 20 s on 16 vCPUs (Intel Xeon).", "r²SCAN+U single point with band energies, 2 runs (16 atoms, 240 k-points, spin-polarised): 28 s (bands at 18 k-points) and 33 s (bands at 113 k-points) on 16 vCPUs (Intel Xeon).", "Together these used 1.9 vCPU-hours."]}}